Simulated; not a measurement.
{"formula": "CaFeO2Cl", "space_group": "C2/m", "property": "infrared spectrum", "method": {"name": "r²SCAN+U (U = 2.5 eV on Fe), from the harmonic vibrations at Γ and the Born charges, with those charges from Berry phases, and with the electronic permittivity in HSE06", "program": "dft", "known_error": "In our tests of r²SCAN on 200 measured infrared and Raman lines of 41 crystals, half of the frequencies were within 1.6% and nine in ten within 7%, soft ones worst, but no intensity was compared with a measurement; none of those tests was on a magnet."}, "notes": ["In our tests HSE06's electronic permittivity was 5% below the measured one in MnO, and 7 to 25% below PBEsol+U's in four oxides.", "By symmetry, the optical modes are 10Ag + 5Bg, seen in Raman spectra alone; and 4Au + 8Bu, seen in infrared spectra alone.", "Only a few kinds of bond are examined in naming a mode's motion, so it may also stretch others.", "The magnetic order has less symmetry than the atoms, and the modes are averaged over its domains, so any splitting that it causes is left out.", "The lines are at their harmonic, transverse frequencies. Stability away from Γ wasn't calculated. Intensities are areas, averaged over directions and for a mole of the formula as it's written. A relative one has the largest as 100, and is null where symmetry forbids the line. Brackets give the direction of the field that is absorbed. Only the main shares of the kinetic energy are given.", "The remaining notes are on the crystal's structure and ground state.", "In our tests on oxides, the gap in r²SCAN with a U missed measured ones by 0.5 eV on average, and was about as often too wide as too narrow.", "r²SCAN+U can choose the wrong magnetic order, or give one to a crystal that really has none."], "structure": {"cell": {"a": 10.04, "b": 3.821, "c": 8.719, "beta": 103.37}, "sites": [["Ca", "4i", 0.1091, 0, 0.2932], ["Fe", "4i", 0.3632, 0, 1.0006], ["O", "4i", 0.1827, 0, 0.0536], ["O", "4i", 0.4754, 0, 0.8369], ["Cl", "4i", 0.1642, 0, 0.6256]], "relaxed_in": "r²SCAN+U (U = 2.5 eV on Fe)", "starting_structure": "a measured one from the Crystallography Open Database"}, "values": {"infrared_active_lines": 12, "strongest_line_cm-1": 393, "its_intensity_km_per_mol": 903, "total_intensity_km_per_mol": 3018, "highest_polar_longitudinal_frequency_cm-1": 671, "lines": [{"frequency_cm-1": 100, "symmetry": "Bg", "relative_intensity": null, "raman_active": true, "kinetic_energy": "Cl 88%"}, {"frequency_cm-1": 105, "symmetry": "Ag", "relative_intensity": null, "raman_active": true, "kinetic_energy": "Ca 62%, Fe 17%"}, {"frequency_cm-1": 107, "symmetry": "Au (∥ b)", "relative_intensity": 4, "raman_active": false, "kinetic_energy": "Cl 76%, Fe 16%"}, {"frequency_cm-1": 131, "symmetry": "Bu (⊥ b)", "relative_intensity": 2, "raman_active": false, "kinetic_energy": "Cl 58%, Fe 28%"}, {"frequency_cm-1": 161, "symmetry": "Bg", "relative_intensity": null, "raman_active": true, "kinetic_energy": "Ca 74%"}, {"frequency_cm-1": 164, "symmetry": "Bu (⊥ b)", "relative_intensity": 5, "raman_active": false, "kinetic_energy": "Cl 60%, Fe 25%"}, {"frequency_cm-1": 174, "symmetry": "Bu (⊥ b)", "relative_intensity": 18, "raman_active": false, "kinetic_energy": "Ca 62%, Cl 33%"}, {"frequency_cm-1": 176, "symmetry": "Ag", "relative_intensity": null, "raman_active": true, "kinetic_energy": "Fe 45%, O 22%, Ca 17%"}, {"frequency_cm-1": 181, "symmetry": "Ag", "relative_intensity": null, "raman_active": true, "kinetic_energy": "Cl 95%"}, {"frequency_cm-1": 192, "symmetry": "Ag", "relative_intensity": null, "raman_active": true, "kinetic_energy": "Cl 73%, Ca 22%"}, {"frequency_cm-1": 197, "symmetry": "Au (∥ b)", "relative_intensity": 2, "raman_active": false, "kinetic_energy": "Ca 62%, Fe 30%"}, {"frequency_cm-1": 205, "symmetry": "Bg", "relative_intensity": null, "raman_active": true, "kinetic_energy": "Fe 93%"}, {"frequency_cm-1": 235, "symmetry": "Ag", "relative_intensity": null, "raman_active": true, "kinetic_energy": "Ca 61%, O 19%, Fe 18%"}, {"frequency_cm-1": 254, "symmetry": "Bu (⊥ b)", "relative_intensity": 24, "raman_active": false, "kinetic_energy": "Ca 73%"}, {"frequency_cm-1": 279, "symmetry": "Ag", "relative_intensity": null, "raman_active": true, "kinetic_energy": "O 55%, Fe 23%, Ca 21%"}, {"frequency_cm-1": 332, "symmetry": "Bu (⊥ b)", "relative_intensity": 13, "raman_active": false, "kinetic_energy": "O 87%"}, {"frequency_cm-1": 362, "symmetry": "Ag", "relative_intensity": null, "raman_active": true, "kinetic_energy": "Fe 65%, O 26%"}, {"frequency_cm-1": 393, "symmetry": "Au (∥ b)", "relative_intensity": 100, "raman_active": false, "kinetic_energy": "O 77%", "motion": "stretches Fe–O"}, {"frequency_cm-1": 395, "symmetry": "Bg", "relative_intensity": null, "raman_active": true, "kinetic_energy": "O 86%"}, {"frequency_cm-1": 403, "symmetry": "Ag", "relative_intensity": null, "raman_active": true, "kinetic_energy": "O 86%", "motion": "stretches Fe–O"}, {"frequency_cm-1": 425, "symmetry": "Bu (⊥ b)", "relative_intensity": 73, "raman_active": false, "kinetic_energy": "O 71%, Fe 27%", "motion": "stretches Fe–O"}, {"frequency_cm-1": 468, "symmetry": "Au (∥ b)", "relative_intensity": 29, "raman_active": false, "kinetic_energy": "O 92%", "motion": "stretches Fe–O"}, {"frequency_cm-1": 494, "symmetry": "Bu (⊥ b)", "relative_intensity": 29, "raman_active": false, "kinetic_energy": "O 88%", "motion": "stretches Fe–O"}, {"frequency_cm-1": 537, "symmetry": "Ag", "relative_intensity": null, "raman_active": true, "kinetic_energy": "O 94%", "motion": "stretches Fe–O"}, {"frequency_cm-1": 570, "symmetry": "Bg", "relative_intensity": null, "raman_active": true, "kinetic_energy": "O 95%", "motion": "stretches Fe–O"}, {"frequency_cm-1": 605, "symmetry": "Bu (⊥ b)", "relative_intensity": 35, "raman_active": false, "kinetic_energy": "O 86%", "motion": "stretches Fe–O"}, {"frequency_cm-1": 634, "symmetry": "Ag", "relative_intensity": null, "raman_active": true, "kinetic_energy": "O 89%", "motion": "stretches Fe–O"}]}, "ground_state": {"method": "r²SCAN+U", "program": "dft", "energy_above_hull_meV_per_atom": 0, "magnetic_order": "antiferromagnetic"}, "notes_on_the_results": {"notes": ["The Born charges, as means over directions and each element's atoms, are 2.44 for Ca, 3.16 for Fe, −2.18 for O and −1.25 for Cl. A line's dipole needn't follow from the mean Born charges, since their principal values run from 2.00 to 3.88 for Fe and from −3.24 to −1.16 for O."]}, "run_times": {"this_property": ["r²SCAN+U finite-difference Γ-point phonons with their ground state (20 atoms, 60 k-points, spin-polarised): 7.0 min on 16 vCPUs (Intel Xeon).", "r²SCAN+U single point with Berry-phase polarisation, 31 runs (20 atoms, 96 k-points, spin-polarised): 17 to 69 s each on 16 vCPUs, summing to 21 min.", "HSE06 single point (20 atoms, 16 k-points, spin-polarised): 15 s on 16 vCPUs (AMD EPYC).", "HSE06 DFPT permittivity and Born charges with their ground state (20 atoms, 16 k-points, further k-points of its own for the field's response, spin-polarised): 6.6 min on 32 vCPUs (Intel Xeon).", "Together these used 11 vCPU-hours."]}}